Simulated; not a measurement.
{"formula": "ZnSb", "space_group": "Pbca", "property": "spin–orbit splittings at the band edges", "method": {"name": "r²SCAN with spin–orbit coupling", "program": "dft", "known_error": "In our tests on 11 semiconductors with no atom heavier than tellurium, r²SCAN's split-off energies were typically 5% under the measured ones (in Carrier and Wei, arXiv:cond-mat/0403409), while its gaps are usually too narrow, and its spin splittings have had only one test against measurement (Sakano et al., arXiv:1205.3005)."}, "notes": ["The bands, and so the gap, were made self-consistent with spin–orbit coupling, with no atom moved.", "The crystal has an inversion, which with time reversal keeps every level twofold, so no band's spins are split.", "Coordinates of k are in the reciprocal axes of the conventional cell.", "The remaining notes are on the crystal's structure and ground state.", "A crystal with this formula and space group has been made, but this one began from another, predicted structure, and needn't have the same arrangement of atoms.", "The ground state's two gaps alone don't show whether spin–orbit coupling has inverted the bands."], "caution": "Some of these results are doubtful; see the notes after them.", "values": {"r²SCAN_gap_without_the_coupling_eV": 0.24, "r²SCAN_gap_with_the_coupling_eV": 0.16, "valence_top_at": "near k = (0.48, 0, 0)", "conduction_bottom_at": "near k = (0.34, 0, 0)", "valence_spin_splitting_meV": 0, "valence_spin_splitting_coefficient_α_eV_Å": 0, "conduction_spin_splitting_meV": 0, "conduction_spin_splitting_coefficient_α_eV_Å": 0}, "measured": ["Measured: band gap 0.56 eV (298 K, from conductivity slope or optical absorption edge, not stated which).", "Measured: band gap 0.56 eV.", "Measured: band gap 0.5 eV."], "structure": {"cell": {"a": 6.41, "b": 8.239, "c": 7.627}, "sites": [["Zn", "8c", 0.0938, 0.1114, 0.0921], ["Sb", "8c", 0.1519, 0.1097, 0.432]], "relaxed_in": "r²SCAN+rVV10", "starting_structure": "a calculated one from the Open Quantum Materials Database"}, "ground_state": {"method": "r²SCAN+rVV10", "program": "dft", "energy_above_hull_meV_per_atom": 0, "magnetic_order": "none"}, "notes_on_the_results": {"notes": ["In so narrow a gap the coupling may have inverted the bands, which this calculation doesn't check.", "Without the coupling, neither edge is a threefold level that lies clear of the other bands, so no split-off energy is given.", "The remaining notes are on the crystal's structure and ground state.", "In r²SCAN+rVV10, a gap as narrow as this crystal's is often half the real one, or less."]}, "run_times": {"this_property": ["r²SCAN single point, 2 runs (16 atoms): 10 s (24 k-points) and 19 s (96 k-points) on 4 vCPUs (AMD EPYC).", "r²SCAN single point with band energies (16 atoms, 72 k-points, bands at 94 k-points): 21 s on 16 vCPUs (AMD EPYC).", "r²SCAN single point with band energies, 2 runs (16 atoms, 72 k-points): 25 s (bands at 18 k-points) and 28 s (bands at 15 k-points) on 4 vCPUs.", "r²SCAN+SOC single point with band energies (16 atoms, 48 k-points, with a search for the band edges over many further k-points): 28 s on 16 vCPUs (AMD EPYC).", "Together these used 19 vCPU-minutes."]}}